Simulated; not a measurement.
{"material": "amorphous B₅₈Ca₃₇Al₅ oxynitride with 44% N", "nominal_atomic_percent": {"Al": 2.41, "B": 27.91, "Ca": 17.81, "N": 22.82, "O": 29.05}, "how_its_cells_were_made": "The learned potential PET-MAD-S 1.6 cooled 6 melts of about 101 atoms (starting temperature 2700 to 3100 K) at 75 to 85 K/ps, with its pressure corrected to DFT's, to 45% of their starting temperature, and then to 300 K in a few ps. VASP, in r²SCAN+rVV10 without spin, then relaxed each glass's atoms and volume at 0 K. Springs kept the hot anions from pairing. So fast a quench leaves more disorder than a real glass has, and the composition may really crystallise or unmix.", "caution": "Some of these results are doubtful; see the notes after them.", "cell": "Number 5 of 6. One cell's values scatter about the glass's.", "atoms_in_the_cell": {"Al": 2, "B": 29, "Ca": 18, "N": 23, "O": 30}, "structure": {"method": "A learned potential's quench, last relaxed in r²SCAN+rVV10 by our DFT code.", "cubic_cell_side_angstrom": 10.721, "positions_angstrom": {"Al": [[9.8, 0.3, 6.25], [9.5, 4.82, 5.93]], "B": [[4.92, 8.63, 10.44], [0.94, 5.05, 1.08], [9.34, 7.2, 6.36], [9.83, 2.91, 6.85], [4.12, 7.61, 8.43], [1.86, 3.56, 2.82], [9.13, 1.35, 1.06], [6.72, 5.0, 4.38], [2.64, 2.98, 9.37], [8.6, 8.64, 9.53], [7.19, 1.79, 9.96], [4.98, 3.11, 10.19], [2.83, 6.03, 2.58], [3.5, 6.62, 6.31], [8.76, 0.81, 3.8], [8.45, 6.56, 0.1], [8.33, 0.26, 8.5], [7.88, 2.75, 4.78], [6.22, 1.12, 3.95], [3.16, 2.7, 1.2], [0.46, 2.68, 1.03], [2.82, 8.71, 2.84], [10.45, 8.64, 6.73], [7.37, 1.07, 1.85], [2.13, 8.78, 8.97], [1.79, 10.18, 6.83], [6.64, 4.94, 9.86], [7.81, 9.43, 6.52], [4.63, 1.47, 5.97]], "Ca": [[1.83, 3.01, 6.72], [6.9, 7.07, 7.59], [1.33, 6.48, 4.76], [1.36, 0.83, 3.78], [4.47, 9.57, 5.59], [6.03, 4.21, 1.86], [6.89, 1.97, 7.13], [4.1, 0.55, 9.01], [1.02, 5.91, 8.41], [0.25, 0.43, 9.26], [4.79, 4.51, 7.56], [9.07, 5.1, 2.67], [5.51, 7.47, 2.72], [9.33, 3.6, 9.67], [0.58, 8.1, 1.05], [4.08, 0.27, 1.98], [4.27, 3.7, 4.34], [3.49, 5.91, 0.01]], "N": [[7.56, 1.3, 4.52], [5.82, 2.11, 9.66], [3.52, 2.76, 10.53], [8.72, 9.94, 9.41], [7.23, 3.69, 3.94], [8.68, 0.77, 2.37], [10.38, 1.6, 0.51], [8.2, 1.64, 8.92], [8.16, 0.04, 7.06], [1.84, 4.95, 2.29], [8.99, 8.59, 6.4], [2.32, 7.37, 2.62], [4.96, 1.23, 4.57], [8.72, 3.13, 5.9], [0.39, 9.87, 6.87], [0.06, 7.23, 6.64], [5.36, 4.49, 10.36], [10.4, 4.11, 7.43], [7.71, 1.7, 0.61], [1.78, 2.48, 1.75], [10.68, 4.03, 0.89], [2.82, 7.54, 8.95], [8.4, 7.32, 9.61]], "O": [[2.04, 1.89, 8.8], [8.46, 6.18, 6.27], [6.21, 0.81, 2.53], [7.65, 5.31, 0.13], [2.57, 9.76, 7.95], [6.95, 4.93, 8.55], [6.94, 5.95, 3.39], [4.16, 5.63, 2.66], [6.59, 8.94, 6.24], [3.16, 7.7, 5.63], [1.17, 9.16, 9.84], [2.33, 0.2, 5.84], [10.53, 1.72, 6.98], [4.13, 2.71, 6.38], [1.99, 9.78, 2.5], [1.16, 6.04, 0.15], [5.0, 0.6, 6.95], [4.18, 2.77, 2.11], [2.96, 5.38, 6.18], [1.98, 3.18, 4.12], [5.86, 5.1, 5.44], [2.67, 4.21, 8.75], [10.28, 5.22, 4.45], [4.57, 9.9, 0.04], [4.09, 9.09, 3.29], [9.91, 0.51, 4.49], [4.54, 6.81, 7.35], [5.15, 8.33, 9.02], [5.04, 7.58, 0.54], [9.19, 6.86, 1.19]]}}, "density": {"method": "The volume that VASP's r²SCAN+rVV10 gave after the learned potential's quench.", "known_error": "It was 4% from the measured density (root mean square) in 45 oxide glasses and dense films.", "g_per_cm3": 2.55}, "thermal_conductivity": {"method": "Calculated by the harmonic theory of Allen and Feldman, in r²SCAN+rVV10 without spin, by our plane-wave PAW DFT code. That relaxed the cell's atoms again at its volume, to 0.003 eV/Å, and found its force constants by perturbation theory, at 500 eV and Γ. They were interpolated to 4×4×4 wavevectors, with the long-ranged forces of the Born charges. A mode's diffusivity sums its couplings to the others by the heat flux, and we gave that sum's delta function a Gaussian's standard deviation of 1.6 meV, which is four spacings of the lower half of the modes. The modes have Bose–Einstein statistics, and the structure is frozen at every temperature. Anharmonicity, the long free paths of sound waves, any electrons' heat and a film's interfaces are left out.", "known_error": "It usually reads low, and it failed its check on films. For about 55 bulk oxide glasses at room temperature, it gave a median 0.8 of the measured value, and 0.65 to 1.1 for eight in ten. About a quarter of those were measured as diffusivities, which we multiplied by our own heat capacities. For 19 oxide and nitride films the median was 0.8 too, but that range was 0.5 to 1.6, and it predicted the changes between one laboratory's films no better than assuming none. In–Zn and In–Ga–Zn oxides read 0.45 to 0.75, and no oxide of Hf or Zr could be checked. Other temperatures are nearly unchecked, and the cold values can be much lower still, as Si₃N₄'s was at 100 K.", "at_300_k_w_per_m_k": 0.76, "along_x_y_and_z_at_300_k_w_per_m_k": [0.784, 0.778, 0.718], "by_temperature_w_per_m_k": {"100 K": 0.437, "150 K": 0.575, "200 K": 0.659, "250 K": 0.717, "300 K": 0.76, "400 K": 0.824, "500 K": 0.868, "600 K": 0.899}}, "dielectric_response": {"method": "Perturbation theory in r²SCAN+rVV10 by our DFT code, on a shifted 2×2×2 mesh, with the ions' part from the harmonic modes at Γ. One soft mode can dominate that part in a cell.", "known_error": "These weren't themselves checked against measurements. In 356 oxide cells both constants were a median 2% above those of a method in VASP, whose static constant erred by about 25% against measured oxides. That one was 1.6 to 1.8 times too high for five of nine films with much La or Zr, and only 0.4 to 0.6 of the four highest measured constants, those of Nb₂O₅, SrTa₂O₆, LaLuO₃ and a bismuth borate.", "electronic_dielectric_constant": 3.2, "static_dielectric_constant": 9.62, "mean_born_charges_e": {"Al": 2.59, "B": 1.98, "Ca": 2.38, "N": -2.16, "O": -1.86}}, "notes_on_the_results": {"caution": ["In this cell, as last relaxed in r²SCAN+rVV10 by our DFT code, boron has only two neighbours within 2 Å at 1 of 29 sites. The learned potential's fast quench often leaves such atoms, which a real glass needn't have. In r²SCAN+rVV10, cells with them typically have a harmonic mode at 1,800 to 2,100 cm⁻¹, which cells without them lack."]}, "run_times": ["r²SCAN+rVV10 relaxation, perturbation theory with a field and Allen–Feldman sums in our DFT code (102 atoms): 433 s on 16 vCPUs (AMD EPYC)."]}